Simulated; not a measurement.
{"formula": "TaW", "space_group": "C2/m", "property": "electric field gradients and quadrupole couplings", "method": {"name": "r²SCAN", "program": "dft", "known_error": "In our tests on 74 crystals, 83 quadrupole couplings of various elements lay typically 10% from the measured ones, and within 25% four times in five, though small ones can be far off."}, "notes": ["The gradients are for atoms at rest. Vzz is the tensor's principal value of largest size. A coupling is the size of eQVzz/h, for the isotope's tabulated quadrupole moment Q (Stone, IAEA, INDC(NDS)-0833, 2021). A site's number counts its element's sites in the structure's order.", "Spin–orbit coupling is left out, which can move the gradients at and beside Ta and W. In our tests it moved some heavy elements' by next to nothing, and Bi's in Bi₂Se₃ by over half.", "We haven't compared a gradient at W1 and W2 with measurement, so the known error doesn't cover it."], "caution": "Some of these results are doubtful; see the notes after them.", "structure": {"cell": {"a": 10.225, "b": 3.216, "c": 6.505, "beta": 109.19}, "sites": [["Ta", "2a", 0, 0, 0], ["Ta", "4i", 0.3321, 0, 0.1743], ["W", "2c", 0, 0, 0.5], ["W", "4i", 0.3345, 0, 0.6604]], "relaxed_in": "r²SCAN", "starting_structure": "a calculated one from the Alexandria database"}, "values": {"sites": {"Ta1": {"Vzz_1e21_V_per_m2": 8.46, "asymmetry": 0.7, "Vzz_axis": "at 76° to its shortest bond (to W)", "isotope": "181Ta", "quadrupole_coupling_size_MHz": 649, "highest_NQR_line_MHz": 132}, "Ta2": {"Vzz_1e21_V_per_m2": 3.75, "asymmetry": 0.17, "Vzz_axis": "along c", "isotope": "181Ta", "quadrupole_coupling_size_MHz": 287, "highest_NQR_line_MHz": 61.4}, "W1": {"Vzz_1e21_V_per_m2": -6.64, "asymmetry": 0.85}, "W2": {"Vzz_1e21_V_per_m2": -2.44, "asymmetry": 0.64}}}, "ground_state": {"method": "r²SCAN", "program": "dft", "energy_above_hull_meV_per_atom": 32, "magnetic_order": "none"}, "notes_on_the_results": {"notes": ["At Ta2, a coarser mesh of k-points changes the gradient by 10%.", "By Löwdin's projections, Ta1's d orbitals hold 4.11 electrons, and dxy + dx²−y² − (dxz + dyz)/2 − dz² is −0.01, with z along the axis of Vzz; Ta2's d orbitals hold 4.13 electrons, and dxy + dx²−y² − (dxz + dyz)/2 − dz² is −0.01, with z along the axis of Vzz. These counts move charge from anions to cations, so they compare only between sites with like neighbours, and to about 0.03 electron. A positive imbalance makes Vzz more positive, but uneven p orbitals, which aren't counted, often outweigh it.", "At W1 and W2, a coarser mesh of k-points may change the gradient by up to a quarter, or by 0.04 × 10²¹ V/m² where it is small.", "Where the asymmetry is near 1, Vzz's sign and axis say little.", "The remaining notes are on the crystal's structure and ground state.", "The crystal lies 32 meV per atom above another structure of this formula, one from OQMD in space group Imma."]}, "run_times": {"this_property": ["r²SCAN single point with electric field gradients, 2 runs (6 atoms): 11 s (1,920 k-points) and 21 s (3,888 k-points) on 16 vCPUs (AMD EPYC).", "r²SCAN single point (6 atoms, 972 k-points): 29 s on 4 vCPUs (AMD EPYC).", "Together these used 10 vCPU-minutes."]}}